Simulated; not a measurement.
{"formula": "Ti2Mn", "space_group": "Cmcm", "property": "Bader charges", "method": {"name": "r²SCAN, with Bader's analysis of the density", "program": "our DFT code", "known_error": "In our tests on over 100 crystals, our DFT code's and VASP's mean charges of an element differed by 0.01 e in the median, and by about 0.3 e at most, in perchlorates, where our DFT code's match a calculation with all the electrons."}, "notes": ["Sites are numbered by element in the order of the structure's list, and are given only where an element's atoms differ by 0.05 e or more.", "A Bader charge is not an oxidation state: in a salt it's usually smaller, and in an alloy it also counts how the atoms share the space.", "Our own script averages the atoms' charges, and gives any maximum of the density on a bond between two like atoms of a non-metal or metalloid to those atoms.", "Electrons between the atoms, as in an electride, count as an atom's unless the density has a maximum there."], "caution": "The crystal's structure or ground state is in some doubt; see the notes after the results.", "structure": {"cell": {"a": 3.022, "b": 13, "c": 4.443}, "sites": [["Ti", "4c", 0, 0.0747, 0.25], ["Ti", "4c", 0, 0.775, 0.25], ["Mn", "4c", 0, 0.4223, 0.25]], "relaxed_in": "r²SCAN", "starting_structure": "a calculated one from the Open Quantum Materials Database"}, "values": {"mean_charges_e": {"Ti": 0.78, "Mn": -1.57}, "charges_of_unlike_sites_e": {"Ti1": 1.09, "Ti2": 0.48}, "mean_basin_volumes_Å3": {"Ti": 12.5, "Mn": 18.7}}, "ground_state": {"method": "r²SCAN", "program": "our DFT code", "energy_above_hull_meV_per_atom": 19, "magnetic_order": "antiferromagnetic"}, "notes_on_the_results": {"notes": ["The remaining notes are on the crystal's structure and ground state.", "DFT often gives a metal weak moments that the real one lacks, so this one's may not be real."]}, "run_times": {"this_property": ["Our DFT code, r²SCAN single point with Bader charges (12 atoms, 560 k-points, spin-polarised): 43 s on 16 vCPUs (AMD EPYC)."]}}